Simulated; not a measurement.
{"formula": "Rb2AgYCl6", "space_group": "P2_1/c", "property": "band gap", "method": {"name": "HSE06, without phonons or spin–orbit coupling, but for the values that name the coupling", "program": "dft"}, "notes": ["Coordinates of k are in the reciprocal axes of the conventional cell."], "caution": "The crystal's structure or ground state is in some doubt; see the notes after the results.", "structure": {"cell": {"a": 7.276, "b": 7.488, "c": 12.702, "beta": 124.36}, "sites": [["Rb", "4e", 0.2329, 0.0561, 0.7494], ["Ag", "2a", 0, 0, 0], ["Y", "2d", 0.5, 0, 0.5], ["Cl", "4e", 0.1719, 0.1989, 0.4649], ["Cl", "4e", 0.2708, 0.7093, 0.4679], ["Cl", "4e", 0.3211, 0.0067, 0.2537]], "relaxed_in": "r²SCAN+rVV10", "starting_structure": "a calculated one from the Alexandria database"}, "values": {"band_gap_eV": 5.29, "gap_type": "indirect", "valence_top_at": "zone-boundary point k = (0, 0.5, 0.5)", "conduction_bottom_at": "zone-boundary point k = (0.5, 0.5, −0.5)", "least_direct_gap_eV": 5.62, "least_direct_gap_at": "zone-boundary point k = (0.5, 0.5, −0.5)", "band_gap_with_spin_orbit_eV": 5.25}, "ground_state": {"method": "r²SCAN+rVV10", "program": "dft", "energy_above_hull_meV_per_atom": 10, "band_gap_eV": 4.18, "magnetic_order": "none"}, "notes_on_the_results": {"notes": ["The gap with spin–orbit coupling is HSE06's, less the 0.04 eV that the coupling takes from the gap in r²SCAN on this structure.", "The remaining notes are on the crystal's structure and ground state.", "Learned potentials relaxed some other structures of this formula and put them higher, and DFT didn't calculate them, so one may still be lower."], "on_the_method": {"known_error": "In our tests on ten ionic halides to which it gave 4 to 6 eV, HSE06 was 1.1 to 2.6 eV narrower than the measured band gap."}}, "run_times": {"this_property": ["HSE06 single point with band energies (20 atoms, 12 k-points, bands at 7 k-points): 22 s on 16 vCPUs (AMD EPYC).", "r²SCAN single point (20 atoms, 24 k-points): 19 s on 4 vCPUs (Intel Xeon).", "r²SCAN single point (20 atoms, 72 k-points): 6 s on 16 vCPUs (AMD EPYC).", "r²SCAN single point with band energies, 2 runs (20 atoms, 24 k-points): 19 s (bands at 54 k-points) and 19 s (bands at 45 k-points) on 16 vCPUs.", "r²SCAN+SOC single point with band energies (20 atoms, 24 k-points, with a search for the band edges over many further k-points): 28 s on 16 vCPUs (AMD EPYC).", "Together these used 26 vCPU-minutes.", "Of these, the runs added for a study of the band edges with spin–orbit coupling (methods run: r²SCAN, r²SCAN+SOC) used 20 vCPU-minutes.", "A calculation may also rest on runs that weren't added for it."]}}